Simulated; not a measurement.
{"material": "amorphous Ti₇₀Si₁₅Ge₉La₆ oxide", "family": "optical oxide films and glasses", "design": {"base": "Ti", "second": "Ge", "second_percent": 9, "third": "Si", "third_percent": 15, "fourth": "La", "fourth_percent": 6}, "nominal_atomic_percent": {"Ge": 3.03, "La": 2.02, "O": 66.33, "Si": 5.05, "Ti": 23.57}, "method": "One cell of this glass, which learned potentials quenched from the melt and DFT then relaxed. One cell's values scatter about the glass's. Springs kept the hot anions from pairing. So fast a quench leaves more disorder than a real glass has, and the composition may really crystallise or unmix. VASP then calculated the cells in r²SCAN+rVV10 at one k-point, without spin. A learned potential proposes how the ions follow a strain or a field, and directions in which it slides are pinned. That can leave one cell's modulus a fifth too high. The moduli are Voigt's averages, an upper bound. Neighbours are counted within 1.32 times the cation's usual distance to its three nearest anions, and their means are over the cations. The mean bond length averages each kind of bond's median. The formation energy is from the elements' crystals and molecules, with no correction. The electrons' responses are plain r²SCAN's. The spectrum is of independent electrons on a finer mesh, with the empty bands raised by HSE06's shift. Tauc's line is fitted where α is 30,000 to 200,000 per cm, and no gap is given where it ends well below the cells' lowest transitions. The index is at 633 nm, from ε∞ in a finite field, with that spectrum's dispersion.", "check_against_measurements": {"summary": "Against measurements on dense films and bulk glasses of oxides and oxynitrides, this method's mean error, and its root-mean-square error in a change, were: density 1% low and 5% (45 cases); Young's modulus 18% low and 21% (29 cases); index 1% high and 3% (34 cases); dielectric constant κ 3% low and 37% (76 cases); Tauc gap 13% low and 23% (31 cases, and 1 with no value). Over amorphous materials of all sorts, they were 1% high and 2% for 50 bond lengths, and 1% high and 13% for 53 coordination numbers. No formation energy or thermal conductivity was compared.", "properties": {"density": {"bar": "met", "least_change_taken_as_resolved": "12%"}, "Young's modulus": {"bar": "missed, with an error in a change of 21% (23% among films), against a bar of 11% and 64% for predicting no change", "least_change_taken_as_resolved": "26%"}, "refractive index": {"bar": "missed, with an error in a change of 4.1% among films, against a bar of 3.5% and 19% for predicting no change", "least_change_taken_as_resolved": "7%"}, "dielectric constant κ": {"bar": "missed, with an error in a change of 37% (45% among films), against a bar of 15% and 90% for predicting no change", "least_change_taken_as_resolved": "57%"}, "Tauc gap": {"bar": "missed, with an error in a change of 23%, against a bar of 9% and 39% for predicting no change", "least_change_taken_as_resolved": "26%"}, "mean bond length": {"bar": "missed, with an error in a change of 2.7% among films, against a bar of 2% and 22% for predicting no change", "least_change_taken_as_resolved": "4%"}, "mean coordination number": {"bar": "missed, with an error in a change of 13% (15% among films), against a bar of 10% and 69% for predicting no change", "least_change_taken_as_resolved": "17%"}}}, "atoms_in_the_cell": {"Ge": 3, "La": 2, "O": 67, "Si": 5, "Ti": 24}, "density_g_per_cm3": 3.732, "youngs_modulus_gpa": 92.463, "mean_coordination": 5.265, "mean_bond_length_angstrom": 1.942, "formation_energy_ev_per_atom": -3.116, "static_dielectric_constant": 21.663, "refractive_index": 2.121, "tauc_gap_ev": 4.17, "bulk_modulus_gpa": 77.72, "shear_modulus_gpa": 35.516, "electronic_dielectric_constant": 4.278, "hse06_gap_between_levels_at_gamma_ev": 4.145, "failures": [], "structure_from_the_learned_potential": {"cubic_cell_side_angstrom": 10.847, "positions_angstrom": {"Ge": [[2.338, 3.268, 9.094], [1.412, 9.295, 5.267], [3.464, 6.211, 8.309]], "La": [[9.051, 10.037, 3.1], [6.12, 5.295, 5.049]], "O": [[9.331, 9.921, 7.857], [2.501, 6.786, 2.629], [6.108, 1.571, 8.639], [10.765, 6.767, 1.161], [0.299, 9.414, 1.734], [3.31, 7.904, 8.762], [9.749, 8.495, 10.04], [10.037, 4.599, 6.541], [7.01, 9.141, 3.701], [7.917, 8.322, 1.378], [1.223, 4.114, 2.964], [2.16, 3.115, 7.361], [4.799, 8.768, 1.989], [8.303, 0.34, 5.264], [9.941, 7.799, 3.43], [3.833, 1.063, 6.719], [2.915, 2.553, 4.929], [8.289, 5.892, 10.695], [5.479, 6.395, 1.099], [0.724, 0.438, 7.184], [9.989, 0.938, 1.919], [5.924, 1.709, 0.507], [2.419, 10.654, 0.442], [2.136, 0.211, 4.889], [2.656, 9.074, 6.488], [0.751, 7.57, 5.655], [10.652, 0.299, 10.161], [6.281, 3.242, 3.893], [6.236, 4.333, 10.343], [4.475, 1.352, 2.978], [9.869, 3.842, 1.145], [3.876, 4.82, 4.227], [1.993, 8.859, 3.662], [4.867, 3.563, 6.575], [10.596, 9.975, 5.158], [5.044, 6.29, 9.344], [6.821, 5.992, 7.236], [8.698, 2.255, 10.405], [6.684, 8.955, 6.542], [9.709, 7.318, 7.613], [1.404, 4.921, 5.476], [3.903, 5.863, 6.649], [9.178, 2.881, 3.887], [2.737, 10.463, 8.705], [1.287, 2.052, 1.173], [0.156, 2.245, 5.469], [5.184, 7.153, 3.831], [5.894, 1.033, 5.337], [7.535, 3.157, 6.179], [2.541, 4.783, 0.83], [7.442, 7.621, 8.937], [8.296, 6.963, 5.387], [7.499, 1.286, 2.808], [3.221, 1.917, 9.78], [9.894, 5.335, 4.016], [3.472, 4.609, 9.298], [1.615, 6.001, 7.985], [7.607, 6.309, 3.056], [0.823, 3.612, 9.853], [4.835, 10.634, 10.139], [4.533, 9.813, 4.55], [7.533, 10.778, 10.067], [4.626, 3.956, 1.75], [9.249, 1.7, 7.776], [0.861, 8.746, 8.377], [8.161, 4.333, 8.779], [7.437, 3.516, 1.577]], "Si": [[6.122, 0.754, 10.068], [8.927, 6.615, 3.951], [2.41, 9.041, 8.079], [10.146, 8.627, 8.499], [3.304, 0.293, 10.033]], "Ti": [[7.518, 2.083, 4.57], [2.83, 4.972, 2.652], [0.722, 7.796, 2.431], [0.074, 3.966, 4.596], [4.694, 5.024, 0.155], [1.724, 1.606, 6.219], [5.358, 1.905, 7.0], [3.88, 8.33, 3.386], [6.316, 7.577, 2.218], [6.818, 5.923, 9.106], [7.773, 7.59, 7.119], [0.416, 6.203, 6.712], [8.961, 2.44, 2.142], [5.707, 2.475, 2.145], [9.148, 7.365, 0.432], [9.04, 0.771, 9.466], [6.354, 9.961, 5.107], [8.86, 3.504, 7.371], [3.896, 0.871, 4.612], [0.701, 0.288, 0.868], [9.894, 0.282, 6.476], [0.884, 3.721, 0.875], [3.198, 4.244, 5.822], [8.13, 3.983, 10.824]]}}, "structure_relaxed_by_dft": {"cubic_cell_side_angstrom": 10.833, "positions_angstrom": {"Ge": [[2.336, 3.25, 9.114], [1.409, 9.26, 5.263], [3.427, 6.213, 8.322]], "La": [[9.051, 10.002, 3.092], [6.094, 5.296, 5.043]], "O": [[9.33, 9.951, 7.843], [2.499, 6.76, 2.563], [6.118, 1.594, 8.615], [10.789, 6.744, 1.114], [0.317, 9.393, 1.708], [3.279, 7.901, 8.802], [9.726, 8.532, 10.035], [9.979, 4.582, 6.548], [6.998, 9.118, 3.704], [7.93, 8.32, 1.396], [1.201, 4.094, 3.002], [2.162, 3.103, 7.376], [4.828, 8.798, 1.981], [8.254, 0.324, 5.256], [9.955, 7.744, 3.384], [3.825, 1.046, 6.691], [2.856, 2.55, 4.932], [8.296, 5.902, 10.689], [5.495, 6.416, 1.081], [0.746, 0.367, 7.164], [9.919, 0.889, 1.828], [5.923, 1.701, 0.495], [2.446, 10.639, 0.455], [2.113, 0.205, 4.882], [2.663, 9.046, 6.487], [0.737, 7.543, 5.654], [10.708, 0.323, 10.106], [6.293, 3.263, 3.868], [6.245, 4.355, 10.346], [4.466, 1.398, 2.976], [9.834, 3.831, 1.148], [3.832, 4.828, 4.23], [2.0, 8.811, 3.659], [4.852, 3.554, 6.529], [10.569, 9.956, 5.132], [5.044, 6.292, 9.317], [6.834, 5.992, 7.227], [8.697, 2.258, 10.354], [6.652, 8.958, 6.537], [9.689, 7.325, 7.626], [1.354, 4.883, 5.506], [3.859, 5.848, 6.653], [9.188, 2.817, 3.865], [2.731, 10.472, 8.696], [1.299, 2.022, 1.253], [0.108, 2.182, 5.535], [5.161, 7.149, 3.815], [5.868, 1.071, 5.296], [7.514, 3.137, 6.175], [2.468, 4.717, 0.833], [7.434, 7.642, 8.926], [8.318, 6.998, 5.383], [7.465, 1.278, 2.801], [3.255, 1.924, 9.805], [9.855, 5.286, 4.038], [3.441, 4.625, 9.325], [1.574, 6.002, 8.0], [7.589, 6.297, 3.066], [0.793, 3.523, 9.858], [4.854, 10.61, 10.095], [4.536, 9.831, 4.53], [7.546, 10.762, 10.031], [4.601, 3.978, 1.743], [9.259, 1.702, 7.767], [0.858, 8.747, 8.376], [8.152, 4.355, 8.788], [7.428, 3.495, 1.563]], "Si": [[6.135, 0.755, 10.033], [8.924, 6.592, 3.948], [2.406, 9.042, 8.08], [10.128, 8.654, 8.488], [3.323, 0.293, 10.024]], "Ti": [[7.505, 2.079, 4.56], [2.816, 4.952, 2.638], [0.756, 7.768, 2.388], [0.047, 3.912, 4.594], [4.713, 5.041, 0.148], [1.746, 1.575, 6.241], [5.35, 1.911, 6.973], [3.896, 8.355, 3.38], [6.329, 7.599, 2.208], [6.819, 5.947, 9.105], [7.761, 7.6, 7.109], [0.373, 6.188, 6.725], [8.923, 2.401, 2.11], [5.699, 2.493, 2.122], [9.167, 7.37, 0.434], [9.069, 0.753, 9.437], [6.373, 9.974, 5.106], [8.823, 3.491, 7.385], [3.88, 0.875, 4.595], [0.718, 0.275, 0.86], [9.922, 0.338, 6.423], [0.866, 3.68, 0.889], [3.148, 4.258, 5.825], [8.16, 3.988, 10.799]]}}, "run_times": ["melt and quench on the learned potential PET-MAD-S 1.6, 6 runs (98 to 101 atoms): 3,969 to 5,266 s each on 4 vCPUs (AMD EPYC, Intel Xeon).", "r²SCAN+rVV10 relaxation in VASP, 6 runs (98 to 101 atoms): 517 to 8,146 s each on 16 vCPUs (AMD EPYC, Intel Xeon).", "r²SCAN response to a field in VASP, 4 runs (98 to 101 atoms): 1,509 to 2,086 s each on 16 vCPUs (AMD EPYC, Intel Xeon).", "r²SCAN+rVV10 force constants in VASP, 4 runs (98 to 101 atoms): 1,121 to 1,933 s each on 16 vCPUs (AMD EPYC, Intel Xeon).", "r²SCAN+rVV10 elastic constants in VASP, 6 runs (98 to 101 atoms): 2,602 to 4,792 s each on 16 vCPUs (AMD EPYC, Intel Xeon).", "HSE06 levels in VASP, 4 runs (98 to 101 atoms): 204 to 442 s each on 16 vCPUs (AMD EPYC, Intel Xeon).", "r²SCAN optical spectrum in VASP, 4 runs (98 to 101 atoms): 623 to 1,126 s each on 16 vCPUs (AMD EPYC, Intel Xeon)."]}